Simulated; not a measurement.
{"formula": "Sr2AgZn2", "space_group": "C2/m", "property": "plasma frequency and Fermi velocity", "method": {"name": "r²SCAN", "program": "The DFT code and BoltzTraP2 26.3.1", "known_error": "In our tests on 28 metals, its plasma frequencies missed the measured ones by 13% in the median and were mostly too high, most of all in the magnets Fe and FeSn, at 1.7 and 2.6 times the measured."}, "notes": ["BoltzTraP2 interpolated the bands from 4121 irreducible k-points. The sums over the Fermi surface are at 300 K, without spin–orbit coupling. The plasma frequency is Drude's, unscreened. All electrons are taken to have one mean free path λ, which isn't calculated. Correlations that make electrons heavier are left out."], "values": {"plasma_frequency_eV": 3.32, "rms_fermi_velocity_1e5_m_per_s": 4.41, "resistivity_times_mean_free_path_1e-16_ohm_m2": 21.8, "lowest_plasma_frequency_eV": 2.44, "highest_plasma_frequency_eV": 3.86, "resistivity_times_mean_free_path_along_best_axis_1e-16_ohm_m2": 16.4, "resistivity_times_mean_free_path_along_worst_axis_1e-16_ohm_m2": 37.4}, "structure": {"cell": {"a": 11.64, "b": 4.573, "c": 11.858, "beta": 117.19}, "sites": [["Sr", "4i", 0.0951, 0, 0.3909], ["Sr", "4i", 0.3001, 0, 0.8519], ["Ag", "4i", 0.4197, 0, 0.1759], ["Zn", "4i", 0.0442, 0, 0.9195], ["Zn", "4i", 0.3913, 0, 0.3901]], "relaxed_in": "r²SCAN", "starting_structure": "a calculated one from the Alexandria database"}, "ground_state": {"method": "r²SCAN", "program": "dft", "energy_above_hull_meV_per_atom": 27, "magnetic_order": "none"}, "notes_on_the_results": {"notes": ["The plasma frequency is 3.86 eV along b, 3.51 at 6° from the normal to the ab plane and 2.44 at 6° from a, with a root mean square of 3.32. On their own k-mesh, these sums have 0.61 states per eV and atom at the Fermi level.", "The resistivity times λ is 16.4 × 10⁻¹⁶ Ω m² along b, 20.1 at 9° from the normal to the ab plane and 37.4 at 9° from a, with a harmonic mean of 21.8."]}, "run_times": {"this_property": ["r²SCAN single point with band energies, 11 runs (10 atoms, 200 k-points): from 13 s (bands at 82 k-points) to 55 s (bands at 1,639 k-points) on 16 vCPUs (AMD EPYC), summing to 6.6 min.", "BoltzTraP2, band interpolation and Boltzmann transport, 4 runs (10 atoms, 7 bands): from 3 s (82 irreducible k-points) to 12 s (1,639 irreducible k-points) on 4 vCPUs (AMD EPYC), summing to 24 s.", "BoltzTraP2, band interpolation and Boltzmann transport (10 atoms, 7 bands, 4,121 irreducible k-points): 42 s on 32 vCPUs (AMD EPYC).", "Together these used 2.2 vCPU-hours."]}}